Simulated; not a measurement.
{"formula": "CaWN3", "space_group": "C2/m", "property": "Bader charges", "method": {"name": "r²SCAN, with Bader's analysis of the density", "program": "our DFT code", "known_error": "In our tests on over 100 crystals, our DFT code's and VASP's mean charges of an element differed by 0.01 e in the median, and by about 0.3 e at most, in perchlorates, where our DFT code's match a calculation with all the electrons."}, "notes": ["Sites are numbered by element in the order of the structure's list, and are given only where an element's atoms differ by 0.05 e or more.", "A Bader charge is not an oxidation state: in a salt it's usually smaller, and in an alloy it also counts how the atoms share the space.", "Our own script averages the atoms' charges, and gives any maximum of the density on a bond between two like atoms of a non-metal or metalloid to those atoms.", "The values leave out spin–orbit coupling.", "The remaining notes are on the crystal's structure and ground state.", "The gap in r²SCAN is typically 20 to 30% too narrow, by our tests."], "structure": {"cell": {"a": 12.106, "b": 3.712, "c": 6.383, "beta": 103.8}, "sites": [["Ca", "4i", 0.1237, 0, 0.3334], ["W", "4i", 0.3516, 0, 0.1374], ["N", "4i", 0.178, 0, 0.981], ["N", "4i", 0.3449, 0, 0.4119], ["N", "4i", 0.4914, 0, 0.8851]], "relaxed_in": "r²SCAN", "starting_structure": "a calculated one from the Open Quantum Materials Database"}, "values": {"mean_charges_e": {"Ca": 1.56, "W": 2.49, "N": -1.35}, "charges_of_unlike_sites_e": {"N1": -1.56, "N2": -1.49, "N3": -1.0}, "mean_basin_volumes_Å3": {"Ca": 13.0, "W": 11.3, "N": 15.1}}, "ground_state": {"method": "r²SCAN", "program": "our DFT code", "energy_above_hull_meV_per_atom": 72, "magnetic_order": "none"}, "run_times": {"this_property": ["Our DFT code, r²SCAN single point with Bader charges (10 atoms, 270 k-points): 25 s on 4 vCPUs (AMD EPYC)."]}}